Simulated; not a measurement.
{"formula": "Sc7Pt2Te2", "space_group": "Imm2", "property": "electric field gradients and quadrupole couplings", "method": {"name": "r²SCAN", "program": "dft", "known_error": "These runs use the DFT code's usual PAW data, as the ground state did."}, "notes": ["The gradients are for atoms at rest. Vzz is the tensor's principal value of largest size. A coupling is the size of eQVzz/h, for the isotope's tabulated quadrupole moment Q (Stone, IAEA, INDC(NDS)-0833, 2021). A site's number counts its element's sites in the structure's order.", "Spin–orbit coupling is left out, which can move the gradients at and beside Pt and Te. In our tests it moved some heavy elements' by next to nothing, and Bi's in Bi₂Se₃ by over half.", "We haven't compared a gradient at Pt with measurement, so the known error doesn't cover it.", "The gradients are those of the magnetic state, whose order, uneven filling of the orbitals or slight distortion can give a site a gradient or an asymmetry that the structure's symmetry forbids. Where it makes a site's atoms differ, the largest is given. An NQR line leaves out the hyperfine field of that order, which would split it."], "caution": "The crystal's structure or ground state is in some doubt; see the notes after the results.", "values": {"sites": {"Sc1": {"Vzz_1e21_V_per_m2": 2.14, "asymmetry": 0.32, "isotope": "45Sc", "quadrupole_coupling_size_MHz": 11.4, "highest_NQR_line_MHz": 2.41}, "Sc2": {"Vzz_1e21_V_per_m2": 2.68, "asymmetry": 0.62, "isotope": "45Sc", "quadrupole_coupling_size_MHz": 14.2, "highest_NQR_line_MHz": 2.93}, "Sc3": {"Vzz_1e21_V_per_m2": 3.28, "asymmetry": 0.24, "isotope": "45Sc", "quadrupole_coupling_size_MHz": 17.4, "highest_NQR_line_MHz": 3.71}, "Sc4": {"Vzz_1e21_V_per_m2": 1.25, "asymmetry": 0.16, "isotope": "45Sc", "quadrupole_coupling_size_MHz": 6.62, "highest_NQR_line_MHz": 1.42}, "Pt": {"Vzz_1e21_V_per_m2": 30.2, "asymmetry": 0.31, "Vzz_axis": "along a"}, "Te1": {"Vzz_1e21_V_per_m2": -8.65, "asymmetry": 0.23}, "Te2": {"Vzz_1e21_V_per_m2": -2.48, "asymmetry": 0.13}}}, "structure": {"cell": {"a": 3.786, "b": 14.483, "c": 9.014}, "sites": [["Sc", "2a", 0, 0, 0], ["Sc", "4d", 0, 0.1306, 0.4139], ["Sc", "4d", 0, 0.3144, 0.6281], ["Sc", "4d", 0, 0.3568, 0.2691], ["Pt", "4d", 0, 0.2363, 0.9332], ["Te", "2a", 0, 0, 0.6623], ["Te", "2b", 0, 0.5, 0.7603]], "relaxed_in": "r²SCAN", "starting_structure": "a calculated one, made by putting other elements into a structure from the Materials Project or the Crystallography Open Database and relaxing it with the learned potential PET-OMat"}, "ground_state": {"method": "r²SCAN", "program": "dft", "energy_above_hull_meV_per_atom": 3, "magnetic_order": "ferromagnetic", "kind_of_order_is_decided_in_this_method": false}, "notes_on_the_results": {"notes": ["By Löwdin's projections in the DFT code, Pt's d orbitals hold 8.95 electrons, and dxy + dx²−y² − (dxz + dyz)/2 − dz² is +0.03, with z along the axis of Vzz. These counts move charge from anions to cations, so they compare only between sites with like neighbours, and to about 0.03 electron. A positive imbalance makes Vzz more positive, but uneven p orbitals, which aren't counted, often outweigh it.", "The gradient at Pt is what is left of large parts that cancel.", "At Sc1, Sc2, Sc3, Sc4, Te1 and Te2, a coarser mesh of k-points may change the gradient by up to a quarter, or by 0.04 × 10²¹ V/m² where it is small.", "The remaining notes are on the crystal's structure and ground state.", "The magnetic order is undecided, since a rougher run with opposed spins, which are slight within the atomic spheres, ended near or below parallel spins and wasn't followed up. DFT often gives a metal weak moments that the real one lacks, so this one's may not be real."]}, "run_times": {"this_property": ["r²SCAN single point with electric field gradients (11 atoms, 864 k-points, spin-polarised): 3.1 min on 16 vCPUs (Intel Xeon).", "r²SCAN single point with electric field gradients on a coarser k-mesh as a check (11 atoms, 432 k-points, spin-polarised): 9.0 min on 4 vCPUs (Intel Xeon).", "r²SCAN single point (11 atoms, 432 k-points, spin-polarised): 73 s on 16 vCPUs (AMD EPYC).", "Together these used 1.8 vCPU-hours."]}}